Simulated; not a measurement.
{"formula": "Ti5Se4", "space_group": "I4/m", "property": "vacancy", "of": {"defect": "Se vacancy", "charge": 0}, "method": {"name": "r²SCAN supercell, relaxed in a fixed cell", "program": "dft", "known_error": "In 25 pure metals the vacancy's energy was 0.3 eV from the measured one on average and up to 1.1 eV off; no alloy or metallic compound was checked, and of magnetic compounds only two oxides, whose O vacancies were 0.3 and 0.9 eV too high."}, "notes": ["It is in an antiferromagnetic supercell of 54 atoms that repeats every 9.8 Å.", "In the compound the chemical potential of Se is at most its element's, and wherever it is lower, the vacancy costs less by as much."], "caution": "The crystal's structure or ground state is in some doubt; see the notes after the results.", "values": {"formation_energy_with_its_atom_put_in_its_element_eV": 4.3, "the_same_with_no_atom_moved_eV": 4.36, "element_as": "trigonal Se (space group P3_121)", "change_of_net_moment_muB": 0.1}, "structure": {"cell": {"a": 9.728, "c": 3.509}, "sites": [["Ti", "2a", 0, 0, 0], ["Ti", "8h", 0.3064, 0.3759, 0], ["Se", "8h", 0.0605, 0.2703, 0]], "relaxed_in": "r²SCAN", "starting_structure": "a calculated one from the Materials Project"}, "ground_state": {"method": "r²SCAN", "program": "dft", "energy_above_hull_meV_per_atom": 0, "magnetic_order": "antiferromagnetic", "kind_of_order_is_decided_in_this_method": false}, "notes_on_the_results": {"notes": ["A magnetic order or a slight distortion makes its Se atoms unlike, and this is the cheapest that was calculated.", "Relaxing moves the nearest atoms: 6 Ti by between 0.08 Å inwards and 0.03 Å outwards.", "A learned potential (PET-OMat) gave DFT its first guesses, and found no other low minimum by pushing the atoms around this vacancy. Also relaxed: another Se, 0.05 eV higher (its largest move is Ti's 0.10 Å).", "The remaining notes are on the crystal's structure and ground state.", "The magnetic order is undecided, since the lowest states are too close to rank with confidence. Only some starts reach its moments, and DFT often gives such a metal moments that the real one lacks, so this one's may not be real.", "In its magnetic order, a distortion strains the crystal by up to 1.3% and shifts atoms by up to 0.05 Å, which is averaged out in the structure that is given."]}, "run_times": {"this_property": ["The learned potential PET-OMat, relaxations of a supercell with a vacancy (53 atoms, 2 defect positions): 29 s on 16 vCPUs (AMD EPYC).", "r²SCAN relaxation in a fixed cell, 3 runs (3×3×3 k-mesh, spin-polarised): from 24 min (53 atoms, 5 steps) to 33 min (54 atoms, 4 steps) on 16 vCPUs, summing to 88 min.", "r²SCAN single point, 4 runs (spin-polarised): from 25 s (18 atoms, 81 k-points) to 16 min (53 atoms, 3×3×3 k-mesh) on 16 vCPUs, summing to 36 min.", "r²SCAN single point, 2 runs (53 atoms, 150 k-points, spin-polarised): 53 to 62 min each on 32 vCPUs (AMD EPYC).", "Together these used 95 vCPU-hours.", "Its runs, timed or not, include those on the perfect crystal, but not any shared ones behind its element's energy."]}}